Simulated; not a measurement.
{"formula": "Nb4GaB", "space_group": "P4/mcc", "property": "optical response and colour of a metal", "method": {"name": "r²SCAN", "program": "dft", "known_error": "In our tests on 21 metals, its reflectance near 633 nm missed the measured one by 4 percentage points in the median, but by 19 to 28 in copper, TiN and AuAl₂, and in an earlier test by 38 in VN."}, "notes": ["The spectrum is that of independent particles, without local fields or spin–orbit coupling. The free electrons' damping isn't calculated, but taken as 0.1 eV. The transitions between bands are smeared by 0.1 eV, and their lifetimes, which would smooth peaks and dips, are left out.", "A reflectance is a flat surface's at normal incidence, and the colour is that of its mirror reflection in daylight. They and ε are means over polarisations. The film is free-standing and has that mean ε, and the sunlight is AM1.5G. The sphere is far smaller than the wavelength, and a value for a range is a mean over photon energy.", "The lowest plasmon is taken as the first energy at which ε₁ rises through zero with an ε₂ under 2, or under 5 if that zero is sharp. The strongest peak of energy loss can lie far higher. Over 8 eV ε₁ often grazes zero, so the plasmon can be many eV wide, and another zero could have counted. Its energy hasn't been tested against measurement."], "structure": {"cell": {"a": 6.044, "c": 5.054}, "sites": [["Nb", "8m", 0.1835, 0.3606, 0], ["Ga", "2a", 0, 0, 0.25], ["B", "2c", 0.5, 0.5, 0.25]], "relaxed_in": "r²SCAN", "starting_structure": "a calculated one from the Alexandria database"}, "values": {"unscreened_plasma_energy_of_free_electrons_eV": 3.48, "least_unscreened_plasma_energy_over_polarisations_eV": 3.03, "polarisation_of_plasmon_and_onset": "along c", "lowest_plasmon_eV": 20.31, "interband_onset_eV": null, "reflectance_percent": {"450 nm": 55, "550 nm": 58, "633 nm": 60, "650 nm": 60}, "permittivity_at_633_nm": {"ε1": 1.9, "ε2": 30}, "interband_ε2": {"0.5 eV": 60, "0.75 eV": 38, "1 eV": 33, "1.25 eV": 39, "1.5 eV": 34, "2 eV": 29, "3 eV": 18, "5 eV": 12}, "colour_CIELAB": {"L*": 81, "a*": 1, "b*": 2, "C*": 2}, "sunlight_absorbed_by_an_opaque_piece_percent": 41, "daylight_through_a_10_nm_film_percent": 16, "width_of_hyperbolic_range_eV": 0.0, "absorption_of_a_small_sphere_in_water_um2_per_um3": {"400 to 700 nm": 11, "700 to 1350 nm": 3.5}, "mean_interband_ε2_from_800_to_2500_nm": 39}, "ground_state": {"method": "r²SCAN", "program": "dft", "energy_above_hull_meV_per_atom": 22, "magnetic_order": "none"}, "notes_on_the_results": {"notes": ["The free electrons' plasma energy is 3.48 eV (3.0 across c and 4.2 along c). The plasmon is given for light polarised along c, where the crystal conducts best. That polarisation's ε₁ first rises through zero at 0.74 eV, but with an ε₂ of 39 that is too damped to count as a plasmon. The lowest zero that is sharp, or has little loss, is the plasmon at 20.31 eV.", "For light polarised along c, the ε₂ of the transitions between bands is already over 1 at 0.3 eV, the lowest energy that is looked at, so no onset is given. A clear window, in which it stays under 1 just above the plasmon, is looked for only where the plasmon lies under 5 eV.", "At 633 nm, by axis, ε is 4.6 + 33i across c and −3.7 + 25i along c.", "The absorption of a small sphere of it in water has no strong, clear peak between 0.5 and 5 eV, but rises to 44 μm² per μm³ by 5 eV. The sphere's plasmon needs ε₁ near −3.5 and a small ε₂.", "From 1.27 eV to 2.20 eV, ε₁ is negative for one polarisation and positive for another, and that is the widest of several such stretches. But to count as hyperbolic it has to be larger in size than ε₂ in both, and no such range is 0.05 eV wide. Within that stretch it comes nearest at 1.92 eV, where ε is 5.4 + 33i across c and −3.9 + 26i along c."]}, "run_times": {"this_property": ["r²SCAN single point with independent-particle optics (12 atoms, 300 k-points, 150-point k-mesh for the optics, 167 bands, k·p interpolation between the k-points): 85 s on 4 vCPUs (Intel Xeon)."]}}